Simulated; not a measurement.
{"formula": "Y3NiRh2", "space_group": "P-3m1", "property": "magnetic moments under pressure", "method": {"name": "r²SCAN, from cells of slightly less and more volume with the shape and atoms relaxed, at 0 K", "program": "dft", "known_error": "In our tests of r²SCAN on three strongly magnetic metals, the net moment's fall with pressure was within 12% of the measured one in two of them, but three times too small in YFe₂, and in 29 crystals whose d ln m/d ln V was 1 or more, another meta-GGA found no magnetic order in half, and typically differed by a factor of two in the rest."}, "caution": "The crystal's structure or ground state is in some doubt; see the notes after the results.", "structure": {"cell": {"a": 4.815, "c": 11.786}, "sites": [["Y", "2c", 0, 0, 0.2485], ["Y", "2d", "1/3", "2/3", 0.0828], ["Y", "2d", "1/3", "2/3", 0.5844], ["Ni", "2d", "1/3", "2/3", 0.8325], ["Rh", "1a", 0, 0, 0], ["Rh", "1b", 0, 0, 0.5], ["Rh", "2d", "1/3", "2/3", 0.3321]], "relaxed_in": "r²SCAN", "starting_structure": "a calculated one from the Alexandria database"}, "values": {"log_moment_slope_with_log_volume": 20.7, "hydrostatic_bulk_modulus_GPa": 103}, "ground_state": {"method": "r²SCAN", "program": "dft", "energy_above_hull_meV_per_atom": 25, "magnetic_order": "antiferromagnetic", "kind_of_order_is_decided_in_this_method": false}, "notes_on_the_results": {"notes": ["With 2% less and more volume (steps of 0.02 in ln V), and the shape and atoms relaxed, in the same magnetic order, the pressure changes by +2.15 and −1.99 GPa, which is a bulk modulus of 103 GPa. Each 1% of volume changes a by 0.33% and c by 0.34%.", "The integral of the spin density's size, which is 0.09 μB per atom, changes by −50.62% when squeezed and by +32.07% when stretched, so d ln m/d ln V is 20.67.", "The remaining notes are on the crystal's structure and ground state.", "The magnetic order is undecided, since the lowest states are too close to rank with confidence. Only some starts reach its moments, and DFT often gives such a metal moments that the real one lacks, so this one's may not be real."]}, "run_times": {"this_property": ["r²SCAN relaxation in a fixed cell, 5 runs (24 atoms, 300 k-points, spin-polarised): from 70 s (1 step) to 2.4 min (4 steps) on 16 vCPUs (AMD EPYC), summing to 9.8 min."]}}